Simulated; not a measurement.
{"property": "migration barrier of a dopant or an impurity", "host": "ZnS", "host_structure": "zinc-blende", "guest": "Ga", "defect": "interstitial Ga", "charge": 3, "unpaired_electrons": 0, "choice_of_charge": "A rough first look in r²SCAN tried the charges +3 and +1. This one was taken as the lowest of those over part of the gap. It needn't be the stable one at a given Fermi level.", "definition": "The highest point of the lowest path that was found on which the guest can travel without end in at least one direction, counted from the defect's lowest form (a form is a relaxed local minimum), at a fixed charge and spin. As for diffusion in equilibrium, the path needn't pass through that form, though a guest that starts there has to get out of it first. The guest may take a host atom's site while that atom stays beside it (within 3.3 Å for the lowest form, unless the path has a lower one, and about 4.7 Å on the way, or 0.3 Å more in the larger cell). It leaves out the energy to form the defect, and any trapping at others.", "method": "Plane-wave PAW DFT in our DFT code, on the host's r²SCAN lattice, with the supercell fixed and all atoms free. Forms were relaxed from many starts and joined by climbing-image elastic bands, in r²SCAN at 420 eV, in 64 sites with 2×2×2 k-points. The search then went on from its low forms and hops in 216 sites with one mean-value k-point. In all it took 74 relaxations and 46 bands in r²SCAN. r²SCAN's barrier is from single points on the deciding structures, at 520 eV with 2×2×2 k-points. HSE06's adds to each of those the change from r²SCAN to HSE06 in the 64-site cell, where both relaxed the forms and the bands. HSE06 had no search of its own. The barrier has no spin polarisation. Single points at 420 eV, with the searches' k-points, then tested the lowest form and the highest saddle against r²SCAN's triplet and, if that lay under 2.5 eV above, against a start with opposite spins. Warnings about magnetism can come from those. A charged cell has a uniform background, and no correction, which would nearly cancel in a barrier. There is no zero-point, thermal, spin–orbit or added dispersion term.", "known_errors": "Against measured barriers of interstitials, r²SCAN missed 13 in covalent semiconductors, mostly silicon, by 0.11 eV on average (at worst 0.75 too low); 5 of H, Li and He in TiO₂, SnO₂ and In₂O₃ by 0.42 eV on average (at worst 1.15 too low); and 10 loosely measured ones, most in nitrides, by 0.43 eV on average (at worst 1.15 too low). HSE06 did about as well. None was of a halogen or in HfO₂, ZrO₂ or Al₂O₃, and a measured barrier can include trapping or be along a harder direction. The search can miss a lower form or path. A second one, with other random starts and twice the effort, moved 3 of 97 barriers by over 0.1 eV. VASP, on the same structures, came within 0.02 eV of 18 r²SCAN barriers of closed-shell defects in hosts with a gap, on average, and 0.11 at worst.", "migration_barrier_eV": {"r2SCAN": 2.07, "HSE06": 2.14}, "r2SCAN_barrier_is_for_travel": "in all three dimensions", "directions": {"about": "These are r²SCAN's as relaxed, and those by extent count from form A. Directions and planes are in the conventional cell, and stand for their equivalents, which together may span more dimensions than one path does. All but the lowest had a lighter search, and so are upper bounds.", "r2SCAN_barriers_by_extent_of_travel_eV": {"in all three dimensions": 2.07}, "if_it_never_rests_on_a_host_site": {"r2SCAN_barrier_eV": 1.33, "from_a_form_whose_r2SCAN_energy_is_eV": 0.8, "which_is": "Ga between the sites. Nearest to the guest are 4 S at 2.27 Å."}}, "path": {"about": "Structures and energies here are r²SCAN's as relaxed, before the final single points, and energies count from form A. A letter stands for all of a form's copies by symmetry, and a hop may be taken either way. Up to five of the lowest forms are listed, with those on the path. Other atoms than those named may lie well off their sites.", "forms": {"A": {"r2SCAN_energy_eV": 0.0, "is": "Ga on a site of Zn, with a displaced Zn atom 4.7 Å from it. Nearest to the guest are 4 S at 2.28 to 2.30 Å."}, "B": {"r2SCAN_energy_eV": 0.28, "is": "Ga on a site of Zn, with a displaced Zn atom 3.0 Å from it. Nearest to the guest are 4 S at 2.26 to 2.36 Å."}, "C": {"r2SCAN_energy_eV": 0.71, "is": "Ga on a site of Zn, with a displaced Zn atom 4.7 Å from it. Nearest to the guest are 4 S at 2.28 to 2.34 Å."}, "D": {"r2SCAN_energy_eV": 0.8, "is": "Ga between the sites. Nearest to the guest are 4 S at 2.27 Å."}, "E": {"r2SCAN_energy_eV": 2.13, "is": "Ga between the sites. Nearest to the guest are 6 S at 2.57 to 2.62 Å and 4 Zn at 2.65 to 2.66 Å."}}, "hops": [{"hop": 1, "between": ["B", "D"], "largest_moves": "Zn by 2.5 Å and Ga by 2.5 Å", "r2SCAN_energies_along_it_eV": [0.28, 0.91, 1.2, 1.17, 1.75, 2.07, 1.24, 0.8], "is_the_highest": true}, {"hop": 2, "between": ["B", "C"], "largest_moves": "Zn by 2.4 Å", "r2SCAN_energies_along_it_eV": [0.28, 0.49, 0.7, 0.8, 0.75, 0.71]}, {"hop": 3, "between": ["C", "A"], "largest_moves": "Zn by 2.6 Å and Zn by 2.4 Å", "r2SCAN_energies_along_it_eV": [0.71, 0.85, 0.91, 0.85, 0.61, 0.64, 0.39, 0.0]}], "a_sequence_of_hops_that_repeats": [1, 1, 2, 3, 3, 2], "at_the_highest_saddle": "Nearest to the guest are 4 S at 2.21 to 2.59 Å and 1 Zn at 2.74 Å."}, "r2SCAN_as_relaxed_by_sites_in_the_supercell_eV": {"64": 1.81, "216": 2.07, "64, for the larger cell's form and saddle": 2.07}, "structures": {"about": "The cells are the host's r²SCAN ones. The atoms are those within 4.5 Å of the guest, in Å from it, as r²SCAN relaxed them. The saddle needn't lie beside the lowest form.", "space_group": "F-43m (216)", "conventional_cell_ang": [[5.389, 0.0, 0.0], [0.0, 5.389, 0.0], [0.0, 0.0, 5.389]], "supercell_ang": [[0.0, -16.167, 0.0], [-16.167, 0.0, 0.0], [0.0, 0.0, -16.167]], "lowest_form": ["Ga 0.00 0.00 0.00", "S -1.32 1.32 -1.32", "S 1.32 -1.32 -1.34", "S -1.35 -1.32 1.32", "S 1.32 1.34 1.32", "Zn -2.71 -0.05 -2.71", "Zn -2.71 2.71 0.05", "Zn 0.05 2.71 -2.71", "Zn -0.14 -2.72 2.72", "Zn 2.72 -2.72 -0.13", "Zn 2.72 0.14 2.72", "Zn -2.74 -2.74 -0.03", "Zn -0.03 2.74 2.74", "Zn 2.74 2.74 -0.03", "Zn -0.03 -2.74 -2.74", "Zn -2.74 0.03 2.74", "Zn 2.74 0.03 -2.74", "S -4.04 -1.36 -1.34", "S -4.04 1.34 1.36", "S -1.34 -1.36 -4.04", "S 1.36 4.04 -1.34", "S -1.34 4.04 1.36", "S 1.36 1.34 -4.04", "S -1.33 -4.06 -1.33", "S 4.06 1.33 -1.33", "S -1.33 1.33 4.06", "S 4.05 -1.37 1.37", "S 1.37 -4.05 1.37", "S 1.37 -1.37 4.05"], "highest_saddle": ["Ga 0.00 0.00 0.00", "S -0.20 0.69 -2.09", "S -0.02 -2.18 0.72", "S 2.33 0.49 0.65", "S -2.45 0.50 0.68", "Zn 2.14 -1.70 -0.11", "Zn -1.48 2.25 -0.74", "Zn -1.48 -0.79 2.42", "Zn 1.20 2.01 2.24", "S -0.04 3.29 0.73", "S -0.03 0.55 3.54", "Zn -1.48 -0.87 -3.42", "Zn -1.45 -3.61 -0.72", "S -2.73 -2.19 -1.99", "Zn -4.03 -0.84 -0.64", "Zn 1.41 1.97 -3.40", "S 2.81 -2.34 -2.09", "Zn 3.98 1.91 -0.69"]}, "warnings_in_any_run_including_those_set_aside": {"cutoff_below_recommended": "The cutoff of 420 eV is below the recommended 500 eV.", "neb_end_point": "The first end point is at least 0.697 eV higher than another geometry on the same side of the energy maximum, so the barrier from this end point is underestimated.", "lost_moment": "An atom or the cell lost its initial magnetic moment."}, "run_times": ["a first look at one charge, with several r²SCAN relaxations side by side, in our DFT code (65 atoms): 536 s on 16 vCPUs (AMD EPYC).", "a stretch of the search, which is many r²SCAN relaxations and elastic bands, in our DFT code, 4 runs (65 to 217 atoms): 4,127 to 7,099 s each on 16 vCPUs (AMD EPYC).", "r²SCAN single point, in our DFT code, 2 runs (65 atoms): 41 to 64 s each on 16 vCPUs (AMD EPYC).", "r²SCAN single point, at the higher cutoff and on the finer mesh, in our DFT code, 4 runs (217 atoms): 245 to 410 s each on 16 vCPUs (AMD EPYC).", "relaxations in r²SCAN and then in HSE06, in our DFT code (65 atoms): 194 s on 16 vCPUs (AMD EPYC).", "elastic bands in r²SCAN and then in HSE06, with their ends' relaxations, in our DFT code, 3 runs (65 atoms): 955 to 1,543 s each on 16 vCPUs (AMD EPYC).", "HSE06 single point, in our DFT code (65 atoms): 159 s on 16 vCPUs (AMD EPYC).", "r²SCAN single points that test a closed shell against spin-polarised states, in our DFT code (217 atoms): 541 s on 16 vCPUs (AMD EPYC).", "r²SCAN and HSE06 single points that test a closed shell against spin-polarised states, in our DFT code, 2 runs (65 atoms): 437 to 475 s each on 16 vCPUs (AMD EPYC)."]}